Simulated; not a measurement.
{"material": "amorphous SiO₂/largely crystalline HfO₂ with an oxide layer of 50% Lu and 50% Sr", "family": "dipole layers between amorphous silica and largely crystalline hafnia", "design": {"dopant": "Sr", "codopant": "Lu", "share": 50}, "added_cations_1e14_per_cm2": {"Lu": 3.63, "Sr": 3.63}, "method": "Learned potentials made this structure. NEP89 quenched the two films, and PET-MAD relaxed them, and then, with every mass set to 25 u, melted the middle of the stack at 5000 K, held it at 3200 K for 4.5 ps, cooled it to 1400 K in 9 ps and then to 100 K, and relaxed it. r²SCAN at 500 eV (PAW, Γ point, dipole correction) then relaxed it for up to 12 steps, towards 0.12 eV/Å. Atoms tagged 0 stayed where the potentials put them, and those tagged 2 moved as one body. The undoped stacks' and crystalline oxides' values were calculated beforehand in the DFT code, with the same PAW files. A threshold shift is the vacuum step of a blank, which is the same stack with a layer of HfO₂, less this stack's.", "check_against_measurements": "This method missed its check: for six elements, differences between mean shifts were 0.32 V off, where 0.25 was allowed and predicting no change gives 0.44. That supports a large change's direction, and not its size. The other quantities are unchecked. No measured shift was compared for Lu. Measured with Sr alone, in other stacks: the most negative of five caps of unknown dose (Kirsch et al., Applied Physics Letters, 2008), whose shifts were 0.25 to 0.6 V in size (Sivasubramani et al., VLSI Symposium 2007).", "limits": "There is no silicon channel, gate metal or fixed charge, and the layer was put at the interface by hand. The potentials have no explicit long-range electrostatics. PET-MAD's energies favour large dipoles more than r²SCAN's do, so it probably exaggerates differences between layers. The slab's free faces can set its gap. The melt's height is fixed by an assumed volume for each oxide, which the added thickness mostly repeats.", "note": "This is one small glass. Its step scatters from glass to glass by 0.6 to 1.2 V, depending on the layer, so only the mean of many is a prediction. A state's shares are as the DFT code divides it among the atoms, and another division would give other shares.", "zero_of_the_shifts": "The blank only adds HfO₂ to HfO₂, which should shift nothing, yet its vacuum step lies 0.26 ± 0.05 V from that of the stack with no layer, for an unknown cause. So the zero of these shifts is unsure by about that much, and those from the blank were mostly more negative than the measured ones.", "threshold_shift_of_all_cells_V": {"mean": -0.801, "standard_error": 0.08, "cells": 128, "mean_from_the_stack_with_no_layer": -0.537}, "r2SCAN": {"vacuum_step_hafnia_less_silica_eV": 0.034, "slab_gap_eV": 3.347, "highest_filled_state_shares": {"O": 0.89, "Si": 0.0, "Hf": 0.04, "Sr": 0.0, "Lu": 0.06}, "lowest_empty_state_shares": {"O": 0.66, "Si": 0.17, "Hf": 0.01, "Sr": 0.05, "Lu": 0.12}, "threshold_shift_V": -1.709, "largest_force_left_eV_per_angstrom": 0.115, "dopants": {"Lu": {"effective_coordination_number": 4.62, "oxygen_bond_angstrom": 2.165, "share_of_its_oxygens_on_Si": 0.47, "share_of_its_oxygens_on_Hf": 0.68}, "Sr": {"effective_coordination_number": 5.03, "oxygen_bond_angstrom": 2.53, "share_of_its_oxygens_on_Si": 0.58, "share_of_its_oxygens_on_Hf": 0.58}}, "Si_O_Si_bridges": 40, "oxygens_on_one_Si": 16, "O_O_bonds": 0}, "structure_from_the_learned_potentials": {"cell_angstrom": [10.5, 10.5, 29.0], "elements": "O O O Si O O O Si Si Si O O O O Si O O O O O O O O O O Si Si O O O Si Si O Si O O Si O O O Si Si Si O Si O O Si O O O O O O O O Si O Si O O Si Si O Si O Si Si O Si O O O Hf O O Hf O O Hf O O O Hf O O Hf Hf Hf O O Hf Hf O O O Hf Hf O O O O O O O Hf O Hf Hf Hf O O O O O O O Hf O O Hf O O Hf O Hf O O O Hf Hf O Hf O O O O O O O O Hf Hf O O Sr Sr Lu O O Lu Lu O O Lu Sr Sr O O O O O", "tags": "100111011010110110000010100110101110001000001010011100100010110000110111221221111112122221112211212222122111121212221111221121111111212112222121111111111111111111", "positions_angstrom": [[1.298, 4.684, 11.804], [8.244, 7.063, 5.053], [1.873, 1.411, 6.872], [2.875, 5.079, 11.264], [3.764, 5.533, 12.477], [2.322, 6.194, 10.1], [1.326, 9.439, 7.141], [7.799, 6.601, 10.778], [0.152, 3.108, 9.203], [7.905, 9.722, 8.348], [9.012, 0.207, 14.992], [9.821, 8.393, 6.331], [9.169, 7.419, 10.989], [6.74, 3.871, 13.692], [4.308, 3.884, 6.261], [2.802, 0.571, 11.68], [3.718, 3.953, 10.463], [9.495, 9.501, 8.678], [7.973, 9.884, 5.137], [5.726, 4.216, 5.538], [7.394, 2.097, 5.405], [3.8, 10.243, 7.366], [3.646, 1.846, 13.905], [7.485, 3.846, 7.454], [7.541, 5.863, 9.344], [7.238, 3.66, 5.841], [0.405, 1.994, 6.621], [0.058, 2.512, 10.703], [7.736, 5.503, 11.957], [1.698, 5.361, 7.608], [6.262, 9.18, 10.987], [2.68, 9.256, 7.989], [1.748, 3.405, 8.978], [3.041, 9.623, 10.992], [1.253, 2.3, 13.0], [7.784, 0.582, 7.467], [1.443, 4.853, 6.077], [3.001, 4.612, 5.567], [6.696, 9.618, 12.444], [8.394, 4.509, 5.063], [8.338, 4.94, 8.312], [3.43, 1.327, 7.262], [1.965, 6.646, 8.547], [0.536, 7.417, 8.604], [9.335, 1.462, 15.913], [4.382, 4.26, 7.865], [9.581, 4.323, 9.212], [0.031, 8.687, 7.734], [7.431, 8.528, 7.31], [2.374, 9.685, 9.51], [4.634, 9.325, 10.846], [9.323, 0.977, 17.534], [0.649, 3.451, 5.984], [0.347, 5.81, 5.274], [7.024, 9.801, 9.687], [4.195, 2.248, 6.174], [9.213, 5.822, 5.589], [9.158, 5.789, 7.216], [8.095, 4.608, 13.254], [9.852, 1.128, 5.741], [6.508, 1.143, 17.849], [2.416, 1.105, 13.159], [8.248, 0.815, 5.914], [3.086, 7.684, 7.928], [8.273, 8.459, 5.894], [10.147, 2.132, 8.017], [6.192, 7.603, 16.451], [3.403, 3.436, 8.974], [3.798, 1.894, 8.734], [0.372, 3.277, 12.083], [2.307, 8.455, 11.803], [6.472, 7.536, 10.957], [9.148, 1.062, 21.671], [5.224, 9.898, 22.372], [1.107, 6.728, 16.324], [3.95, 2.756, 23.57], [5.423, 6.219, 22.06], [3.52, 9.898, 19.459], [9.434, 7.952, 21.196], [3.097, 4.954, 19.524], [9.711, 4.554, 17.207], [9.932, 8.034, 18.245], [3.262, 7.762, 14.925], [2.843, 7.781, 23.316], [8.686, 2.822, 19.176], [1.056, 4.432, 21.877], [5.317, 2.686, 22.029], [7.777, 1.019, 23.208], [0.386, 6.428, 21.86], [8.726, 9.933, 19.617], [3.493, 2.658, 19.433], [10.498, 9.914, 18.218], [2.603, 4.435, 23.179], [3.404, 9.736, 23.765], [8.9, 3.938, 21.402], [7.273, 6.689, 21.031], [10.485, 2.63, 22.136], [2.437, 1.009, 19.854], [6.023, 8.167, 22.861], [6.872, 6.006, 23.557], [3.81, 4.339, 21.534], [6.338, 4.404, 21.653], [8.534, 5.42, 14.588], [8.737, 9.54, 23.17], [1.149, 8.376, 22.407], [0.217, 6.112, 18.194], [0.682, 2.35, 20.18], [7.555, 1.183, 19.428], [7.585, 4.489, 19.817], [7.998, 7.64, 22.731], [4.04, 1.394, 16.875], [9.146, 2.689, 23.689], [4.118, 4.578, 17.873], [1.472, 2.765, 23.742], [1.574, 6.19, 23.621], [1.127, 0.773, 22.201], [4.854, 7.948, 17.328], [8.029, 7.893, 19.409], [0.896, 9.953, 19.964], [4.853, 6.137, 20.026], [10.235, 9.869, 21.608], [3.877, 7.809, 21.658], [0.317, 2.227, 15.937], [5.037, 2.759, 17.974], [6.161, 0.076, 23.947], [7.27, 4.376, 16.045], [6.188, 8.826, 19.92], [1.404, 1.199, 18.091], [6.137, 2.695, 19.921], [4.346, 8.086, 19.31], [0.062, 2.868, 18.269], [8.893, 5.926, 19.268], [7.91, 4.332, 23.055], [5.582, 3.27, 15.922], [6.44, 0.957, 21.643], [1.088, 6.18, 20.055], [0.231, 7.605, 13.615], [6.671, 2.771, 23.538], [9.302, 6.065, 23.067], [3.827, 0.959, 21.694], [4.028, 6.047, 23.579], [1.454, 8.32, 15.065], [2.703, 1.155, 23.34], [1.441, 4.339, 18.315], [8.204, 2.597, 15.726], [8.453, 8.733, 13.871], [0.476, 4.633, 15.121], [4.462, 3.806, 14.17], [1.908, 10.433, 14.155], [9.534, 3.791, 12.84], [0.634, 7.187, 11.657], [3.471, 6.193, 16.542], [2.917, 4.647, 15.159], [6.415, 8.647, 15.224], [2.19, 1.027, 16.112], [6.128, 0.749, 15.502], [4.924, 7.594, 13.321], [1.174, 9.616, 16.575], [7.4, 7.544, 17.511], [2.847, 6.806, 18.526], [6.806, 4.334, 17.969], [5.862, 6.122, 15.731]]}, "structure_after_r2SCAN": {"cell_angstrom": [10.5, 10.5, 29.0], "elements": "O O O Si O O O Si Si Si O O O O Si O O O O O O O O O O Si Si O O O Si Si O Si O O Si O O O Si Si Si O Si O O Si O O O O O O O O Si O Si O O Si Si O Si O Si Si O Si O O O Hf O O Hf O O Hf O O O Hf O O Hf Hf Hf O O Hf Hf O O O Hf Hf O O O O O O O Hf O Hf Hf Hf O O O O O O O Hf O O Hf O O Hf O Hf O O O Hf Hf O Hf O O O O O O O O Hf Hf O O Sr Sr Lu O O Lu Lu O O Lu Sr Sr O O O O O", "tags": "100111011010110110000010100110101110001000001010011100100010110000110111221221111112122221112211212222122111121212221111221121111111212112222121111111111111111111", "positions_angstrom": [[1.265, 4.687, 11.785], [8.244, 7.063, 5.053], [1.873, 1.411, 6.872], [2.848, 5.087, 11.26], [3.719, 5.572, 12.471], [2.318, 6.179, 10.082], [1.326, 9.439, 7.141], [7.772, 6.607, 10.751], [0.148, 3.107, 9.207], [7.905, 9.722, 8.348], [8.939, 0.291, 15.007], [9.821, 8.393, 6.331], [9.153, 7.412, 10.92], [6.668, 3.891, 13.627], [4.308, 3.884, 6.261], [2.788, 0.582, 11.694], [3.697, 3.954, 10.47], [9.495, 9.501, 8.678], [7.973, 9.884, 5.137], [5.726, 4.216, 5.538], [7.394, 2.097, 5.405], [3.8, 10.243, 7.366], [3.591, 1.897, 13.911], [7.485, 3.846, 7.454], [7.511, 5.86, 9.316], [7.238, 3.66, 5.841], [0.405, 1.994, 6.621], [0.026, 2.515, 10.703], [7.72, 5.505, 11.916], [1.698, 5.361, 7.608], [6.234, 9.182, 10.97], [2.68, 9.256, 7.989], [1.742, 3.397, 8.965], [3.016, 9.646, 10.979], [1.202, 2.306, 12.991], [7.784, 0.582, 7.467], [1.443, 4.853, 6.077], [3.001, 4.612, 5.567], [6.666, 9.62, 12.422], [8.394, 4.509, 5.063], [8.338, 4.94, 8.312], [3.43, 1.327, 7.262], [1.965, 6.646, 8.547], [0.536, 7.417, 8.604], [9.25, 1.561, 15.911], [4.382, 4.26, 7.865], [9.586, 4.33, 9.197], [0.031, 8.687, 7.734], [7.431, 8.528, 7.31], [2.36, 9.732, 9.491], [4.607, 9.336, 10.818], [9.231, 1.097, 17.526], [0.649, 3.451, 5.984], [0.347, 5.81, 5.274], [7.008, 9.808, 9.67], [4.195, 2.248, 6.174], [9.213, 5.822, 5.589], [9.158, 5.789, 7.216], [8.032, 4.624, 13.235], [9.852, 1.128, 5.741], [6.42, 1.268, 17.868], [2.378, 1.134, 13.165], [8.248, 0.815, 5.914], [3.086, 7.684, 7.928], [8.273, 8.459, 5.894], [10.147, 2.132, 8.017], [6.09, 7.684, 16.452], [3.398, 3.434, 8.982], [3.798, 1.894, 8.734], [0.326, 3.292, 12.086], [2.266, 8.462, 11.747], [6.448, 7.542, 10.919], [8.997, 1.181, 21.672], [5.074, 10.017, 22.373], [1.008, 6.812, 16.312], [3.8, 2.875, 23.571], [5.273, 6.338, 22.06], [3.39, 10.001, 19.463], [9.284, 8.077, 21.192], [2.968, 5.055, 19.532], [9.588, 4.667, 17.18], [9.819, 8.143, 18.235], [3.166, 7.841, 14.911], [2.693, 7.9, 23.317], [8.568, 2.947, 19.173], [0.905, 4.551, 21.878], [5.167, 2.805, 22.03], [7.627, 1.138, 23.209], [0.236, 6.547, 21.86], [8.605, 10.05, 19.604], [3.39, 2.75, 19.442], [10.382, 10.022, 18.225], [2.453, 4.554, 23.18], [3.254, 9.855, 23.766], [8.758, 4.055, 21.408], [7.142, 6.785, 21.023], [10.335, 2.749, 22.137], [2.315, 1.107, 19.876], [5.872, 8.286, 22.862], [6.722, 6.125, 23.558], [3.659, 4.458, 21.535], [6.187, 4.523, 21.654], [8.456, 5.473, 14.551], [8.587, 9.659, 23.171], [0.999, 8.495, 22.408], [0.102, 6.228, 18.2], [0.556, 2.461, 20.184], [7.443, 1.312, 19.458], [7.457, 4.623, 19.835], [7.848, 7.759, 22.732], [3.952, 1.51, 16.871], [8.996, 2.808, 23.69], [4.005, 4.679, 17.882], [1.322, 2.884, 23.743], [1.423, 6.309, 23.622], [0.977, 0.892, 22.202], [4.75, 8.009, 17.326], [7.911, 8.006, 19.411], [0.76, 10.075, 19.974], [4.711, 6.247, 20.027], [10.084, 9.988, 21.609], [3.727, 7.928, 21.659], [0.228, 2.32, 15.911], [4.934, 2.875, 17.99], [6.011, 0.195, 23.948], [7.221, 4.479, 16.077], [6.062, 8.908, 19.904], [1.299, 1.305, 18.096], [6.035, 2.824, 19.924], [4.207, 8.181, 19.305], [-0.057, 2.973, 18.285], [8.791, 6.034, 19.276], [7.759, 4.451, 23.056], [5.528, 3.376, 15.937], [6.29, 1.076, 21.644], [0.968, 6.302, 20.066], [0.146, 7.706, 13.618], [6.521, 2.89, 23.539], [9.152, 6.184, 23.068], [3.677, 1.078, 21.695], [3.878, 6.166, 23.58], [1.366, 8.402, 15.087], [2.552, 1.274, 23.341], [1.312, 4.448, 18.328], [8.11, 2.683, 15.717], [8.373, 8.807, 13.94], [0.4, 4.72, 15.124], [4.413, 3.861, 14.185], [1.851, 10.47, 14.156], [9.493, 3.811, 12.843], [0.589, 7.187, 11.704], [3.369, 6.27, 16.54], [2.842, 4.715, 15.143], [6.302, 8.744, 15.234], [2.097, 1.102, 16.128], [6.045, 0.853, 15.541], [4.867, 7.644, 13.359], [1.078, 9.701, 16.594], [7.308, 7.62, 17.498], [2.714, 6.904, 18.508], [6.707, 4.462, 17.978], [5.777, 6.212, 15.708]]}, "run_times": ["melt and quench of 2 cells with the learned potential PET-MAD, 64 runs (162 atoms): 1,963 to 6,374 s each on 4 vCPUs (AMD EPYC, Intel Xeon).", "r²SCAN relaxation, 128 runs (162 atoms): 132 to 959 s each on 16 vCPUs (AMD EPYC, Intel Xeon).", "HSE06 single point, 4 runs (162 atoms): 443 to 1,154 s each on 16 vCPUs (AMD EPYC, Intel Xeon)."]}